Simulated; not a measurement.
{"formula": "PaPuBr6", "space_group": "C2/m", "property": "magnetic ground state among collinear orders", "method": {"name": "r²SCAN+rVV10", "program": "dft", "known_error": "On compounds of Ce, Yb and the actinides in our tests, it told rightly whether a magnet has a net moment or is an antiferromagnet in 29 of 41, and gave moments to 30 of 43 that have no magnetic order."}, "notes": ["The moments are spins alone, and a site's is that within a sphere whose radius is about 0.4 of its atom's shortest bond.", "The values with spin–orbit coupling rest on a further run, with no atom moved and the spins started along c. All the others leave it out. A small change in an actinide's spin doesn't show that the coupling matters little.", "The polarisation is averaged over about 0.1 eV.", "Few compounds of Pa have been made, so a missing competing phase is likelier than usual.", "A partly filled 5f shell has several states in r²SCAN, and a calculation can end in one that is up to 0.1 eV per atom above the lowest, with another gap and another ranking of the magnetic orders.", "The moments on protactinium and plutonium are the spins alone, without the orbital moment, which opposes the spin and is usually as large or larger. The real moments on protactinium and plutonium, and their order, may be quite different, or they may vanish. With five 5f electrons plutonium's real moment is about 1 μB at most, and with six it is zero, so a larger spin here doesn't mean a larger real moment.", "r²SCAN+rVV10 can give a metal moments that are too large, or that the real one lacks, and can choose the wrong order."], "caution": "Some of these results are doubtful; see the notes after them.", "values": {"magnetic_order": "ferromagnetic", "kind_of_order_is_decided_in_this_method": false, "net_moment_μB_per_formula_unit": 7.0, "magnetisation_T": 0.28, "site_moments_μB": {"Pa": 1.29, "Pu": 5.24}, "spin_polarisation_at_fermi_level_percent": 100, "whole_band_gap_of_the_insulating_spin_eV": 4.52, "with_spin_orbit": {"sizes_of_spin_moments_μB": {"Pa": 1.22, "Pu": 5.06}, "net_spin_moment_μB_per_formula_unit": 6.78}, "without_it_on_the_same_k_points": {"sizes_of_spin_moments_μB": {"Pa": 1.28, "Pu": 5.26}, "net_spin_moment_μB_per_formula_unit": 7.0}, "list_of_orders": [{"order": "spins opposed in none of the Pa–Pu pairs at 4.31 Å, all at 5.76 Å, half at 6.85 Å and half of the Pa–Pa pairs at 6.85 Å", "energy_meV_per_magnetic_atom": -33}, {"order": "spins opposed in half of the Pa–Pu pairs at 4.31 Å, half at 5.76 Å, half at 6.85 Å and none of the Pa–Pa pairs at 6.85 Å", "energy_meV_per_magnetic_atom": -25}, {"order": "spins opposed in half of the Pa–Pu pairs at 4.31 Å, half at 5.76 Å, half at 6.85 Å and half of the Pa–Pa pairs at 6.85 Å", "energy_meV_per_magnetic_atom": -25}, {"order": "parallel spins", "energy_meV_per_magnetic_atom": 0}]}, "structure": {"cell": {"a": 7.182, "b": 11.715, "c": 7.154, "beta": 107.12}, "sites": [["Pa", "2a", 0, 0, 0], ["Pu", "2d", 0, 0.5, 0.5], ["Br", "4i", 0.2538, 0, 0.7623], ["Br", "8j", 0.2379, 0.168, 0.2479]], "relaxed_in": "r²SCAN+rVV10", "starting_structure": "a calculated one from the Alexandria database"}, "ground_state": {"method": "r²SCAN+rVV10", "program": "dft", "energy_above_hull_meV_per_atom": 58}, "notes_on_the_results": {"notes": ["By their coarse meshes of k-points, the list's energies can be several meV off.", "The magnetic order is undecided, since the lowest states are too close to rank with confidence. One of them has opposed spins and no net moment, and the values are for another. The pairs that Br bridges at over 140° are Pa–Br–Pu at 5.77 Å (177°).", "This is the lowest state found from 13 collinear starts. The list's distances and energies, per Pa or Pu atom, are from rougher runs with fewer k-points, on the structure relaxed from parallel spins. With the two compared states relaxed and with the full k-points, the best other state lies 1.1 meV per Pa or Pu atom higher. The list leaves out further states, from −15.1 up.", "The rougher runs and the final ones disagree by far more than their k-points explain, so they probably reached different fillings of the orbitals. So the differences from parallel spins in the list aren't couplings of the spins, and the order is in doubt.", "It is a half-metal, with its gap in the minority spin. r²SCAN puts the filled 5f levels of protactinium and plutonium too high and the empty ones too low, which can close a gap, and then makes its magnetic order and spin polarisation unreliable. Such salts are usually insulators, so the real crystal may well have a gap.", "Spin–orbit coupling takes the ground state's density of states at the Fermi level from 0.48 to 0.94 per eV per atom. So large a change may come from a sharp peak, and is then unreliable."]}}